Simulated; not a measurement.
{"material": "amorphous Be₀.₉Ba₀.₁O₀.₈₆N₀.₁ on monolayer MoSe₂", "family": "amorphous insulators on monolayer channels", "design": {"channel": "MoSe2", "host": "Be", "guest": "Ba", "share": 0.1, "nitrogen": 0.1}, "what": "one periodic stack of amorphous Be₀.₉Ba₀.₁O₀.₈₆N₀.₁ and monolayer MoSe₂, with two interfaces", "formula": "Ba9Be79Mo12H8N8O80Se24", "method": "A stack is periodic, with one perfect trigonal prismatic sheet of 12 formula units between the two faces of a film of the insulator. The film was melted and quenched alone by the learned potential PET-MAD, with every mass set to 25 u, and four hydrogens on each face, which extra anions balance (two H₂O in an oxide). Restraints kept it within 21 Å, the anions apart, and each hydrogen on an anion near its face. That potential, with D3's dispersion, laid the sheet on the film and set the stack's height. Then r²SCAN+rVV10 relaxed its atoms for up to about eight steps at Γ, and r²SCAN at one other k-point lined up the sheet and the film's middle by the potentials at their atoms. The insulator's edges are medians over 6 cells of the glass alone, which PET-MAD quenched and r²SCAN relaxed. They are from PBE0 with 1/ε∞ of exact exchange, in one snapshot of PET-MAD's zero-point and 300 K vibrations. The sheet is cut from the 2H crystal, as r²SCAN+rVV10 relaxes that. Its edges are the free sheet's in HSE06, each moved as spin–orbit coupling moves r²SCAN's. The code is our DFT code, but for the crystal, the spin–orbit shifts and the glass's ε∞, which are VASP's.", "check_against_measurements": {"summary": "This method failed its check, against 20 barriers for holes by photoemission on MoS₂ and WS₂ of one or more layers. A change of insulator was 1.31 eV off (root mean square), where 0.5 was allowed and predicting no change gives 1.28. The values were 1.0 eV off, and the worst, one each of TiO₂ and ZnO, 2.5 eV. Three changes of channel on silica were 0.95 eV off, against 0.57. Six conduction edges by internal photoemission were from 0.4 eV too low to 1.4 eV too high. These figures are from before hydrogen was tethered to the anions in the melt. The channel's gap, which the barrier for electrons subtracts, is unchecked, as are the density, the permittivity and the bonds.", "properties": {}}, "caveats": ["The barriers rest on the dipoles of the film's faces, which the potential and the assumed amount of hydrogen set, and the standard errors leave that out. The potential feels no long-range field, and nothing keeps a film unpolarised. So a stack's barriers are for the film's middle, between faces whose own can differ by 2 eV. An insulator that is grown on a sheet may meet it quite differently, and its screening of the sheet's gap isn't included.", "A stack has a gap if r²SCAN gives it over 0.3 eV at its one k-point. The others are averaged in, and the mean is unsound if they are the majority.", "By our own rule, a cell is partly crystallised if its cations' strongest Bragg peak is over half a perfect crystal's. Glassy ones have 0.15 to 0.4 of it, and some lie between.", "The hybrid's gaps of these glasses can miss those of real films by about 2 eV either way. Silica's is 9.9 eV against a measured 8.9 (Afanas'ev and Stesmans, 2000).", "The quick quench leaves defects in some films, such as molecules of water, or silicon with under four anions."], "this_stack": {"electron_barrier_ev": 2.821, "hole_barrier_ev": 2.04, "r2scan_gap_at_one_k_point_ev": 1.395}, "mean_of_all_stacks": {"electron_barrier_ev": 3.432, "hole_barrier_ev": 1.429, "percent_with_a_gap": 93.75}, "partly_crystallised": false, "strongest_bragg_peak_of_the_cations": 0.105, "closest_pair_across_without_hydrogen": {"atoms": "Se–Be", "angstrom": 2.86}, "hydrogens_on_no_anion": 0, "oxygens_with_two_or_more_hydrogens": 0, "quench_ps": 15.6, "structure_from_learned_potential": {"lattice_angstrom": [[11.46, 0.0, 0.0], [-5.73, 9.924, 0.0], [0.0, 0.0, 26.467]], "sites_fractional": [["Mo", 0.1614, 0.6757, 0.0582], ["Se", 0.8265, 0.3419, 0.9952], ["Se", 0.8274, 0.3414, 0.1202], ["Mo", 0.3284, 0.008, 0.0589], ["Se", 0.9945, 0.6754, 0.9964], ["Se", 0.9936, 0.6736, 0.1213], ["Mo", 0.16, 0.1751, 0.0583], ["Se", 0.8278, 0.8427, 0.9965], ["Se", 0.8262, 0.8429, 0.1212], ["Mo", 0.3276, 0.5097, 0.0574], ["Se", 0.9943, 0.1747, 0.9948], ["Se", 0.9934, 0.1774, 0.1195], ["Mo", 0.4946, 0.8421, 0.058], ["Se", 0.1611, 0.5097, 0.9946], ["Se", 0.1607, 0.5088, 0.1196], ["Mo", 0.4918, 0.3398, 0.058], ["Se", 0.1582, 0.004, 0.9979], ["Se", 0.161, 0.0088, 0.1211], ["Mo", 0.6599, 0.6763, 0.0582], ["Se", 0.3269, 0.3418, 0.9956], ["Se", 0.3262, 0.3425, 0.1198], ["Mo", 0.8267, 0.0095, 0.058], ["Se", 0.4951, 0.6763, 0.995], ["Se", 0.4934, 0.6753, 0.1206], ["Mo", 0.6596, 0.1746, 0.0578], ["Se", 0.3276, 0.842, 0.9957], ["Se", 0.3279, 0.8411, 0.1211], ["Mo", 0.8274, 0.5081, 0.0582], ["Se", 0.4924, 0.1738, 0.9954], ["Se", 0.4941, 0.1754, 0.121], ["Mo", 0.9925, 0.8402, 0.0594], ["Se", 0.6594, 0.5081, 0.9967], ["Se", 0.6585, 0.5076, 0.1203], ["Mo", 0.9943, 0.3428, 0.0572], ["Se", 0.6607, 0.0087, 0.9951], ["Se", 0.6602, 0.009, 0.1205], ["O", 0.4506, 0.4233, 0.5123], ["O", 0.3547, 0.6553, 0.3927], ["O", 0.0497, 0.7446, 0.2636], ["Be", 0.8977, 0.8563, 0.3576], ["O", 0.7908, 0.7478, 0.7509], ["Be", 0.377, 0.501, 0.6195], ["O", 0.0351, 0.2942, 0.7844], ["Be", 0.4665, 0.0485, 0.8146], ["O", 0.1287, 0.3627, 0.2227], ["O", 0.0099, 0.4964, 0.2611], ["N", 0.4668, 0.12, 0.3577], ["O", 0.1229, 0.4873, 0.3457], ["Be", 0.1087, 0.3853, 0.6595], ["Be", 0.8827, 0.9619, 0.453], ["Be", 0.2766, 0.2583, 0.2943], ["O", 0.0703, 0.9753, 0.5522], ["Be", 0.221, 0.2189, 0.852], ["O", 0.0732, 0.7787, 0.3612], ["O", 0.9194, 0.9552, 0.6855], ["Be", 0.5024, 0.2831, 0.368], ["Be", 0.1746, 0.8543, 0.7324], ["O", 0.8911, 0.4927, 0.5921], ["O", 0.5846, 0.9983, 0.3906], ["O", 0.1592, 0.5334, 0.8236], ["Be", 0.5795, 0.5826, 0.6515], ["Be", 0.4333, 0.4513, 0.7461], ["Be", 0.656, 0.9331, 0.419], ["Be", 0.3121, 0.1805, 0.4381], ["Be", 0.2034, 0.8078, 0.6369], ["O", 0.1379, 0.1317, 0.6325], ["O", 0.0753, 0.4994, 0.6622], ["Be", 0.8, 0.2354, 0.2888], ["Be", 0.4502, 0.0575, 0.7367], ["O", 0.8196, 0.9086, 0.5849], ["Be", 0.9505, 0.7855, 0.4836], ["O", 0.0796, 0.9023, 0.8594], ["O", 0.6459, 0.4139, 0.3611], ["Be", 0.3059, 0.1034, 0.351], ["Be", 0.7074, 0.5365, 0.8942], ["Be", 0.0572, 0.437, 0.7849], ["Ba", 0.8243, 0.4452, 0.4715], ["O", 0.7043, 0.4059, 0.8802], ["Be", 0.0834, 0.5947, 0.7056], ["N", 0.4965, 0.4003, 0.7852], ["O", 0.6542, 0.3431, 0.6466], ["Be", 0.3344, 0.8014, 0.7809], ["O", 0.0557, 0.1274, 0.85], ["O", 0.2265, 0.4034, 0.6253], ["Be", 0.3967, 0.031, 0.3047], ["O", 0.3751, 0.0059, 0.8627], ["O", 0.2057, 0.9486, 0.629], ["O", 0.142, 0.1508, 0.7336], ["O", 0.0134, 0.5261, 0.7559], ["O", 0.612, 0.579, 0.8662], ["O", 0.4145, 0.1991, 0.6519], ["Be", 0.2459, 0.037, 0.8593], ["O", 0.1938, 0.2623, 0.5462], ["Be", 0.0979, 0.8655, 0.3106], ["Be", 0.1396, 0.7872, 0.4154], ["Be", 0.3801, 0.3925, 0.3815], ["Be", 0.2823, 0.7248, 0.4173], ["Be", 0.0786, 0.8171, 0.8079], ["Ba", 0.1881, 0.4796, 0.4956], ["N", 0.5109, 0.5974, 0.7094], ["O", 0.9551, 0.9719, 0.4], ["N", 0.7613, 0.256, 0.3412], ["Be", 0.7365, 0.7212, 0.4294], ["O", 0.2726, 0.1514, 0.493], ["O", 0.5526, 0.8604, 0.6921], ["O", 0.2808, 0.4403, 0.7541], ["O", 0.9878, 0.6657, 0.831], ["Ba", 0.9936, 0.2207, 0.3752], ["O", 0.4633, 0.9442, 0.7756], ["Be", 0.5205, 0.4356, 0.4606], ["Be", 0.7519, 0.9637, 0.8303], ["Be", 0.3762, 0.7399, 0.5928], ["O", 0.1422, 0.6559, 0.4421], ["Be", 0.0941, 0.6288, 0.8054], ["O", 0.6538, 0.3985, 0.5494], ["Be", 0.9815, 0.9712, 0.8545], ["Be", 0.3205, 0.2872, 0.5189], ["Be", 0.5038, 0.7174, 0.6726], ["Be", 0.6555, 0.552, 0.3829], ["O", 0.2212, 0.0865, 0.398], ["O", 0.1222, 0.1861, 0.3002], ["O", 0.389, 0.581, 0.241], ["O", 0.4426, 0.3154, 0.4236], ["O", 0.2505, 0.3923, 0.402], ["Be", 0.0282, 0.5517, 0.6194], ["Be", 0.8227, 0.8682, 0.6392], ["O", 0.6188, 0.7792, 0.4206], ["O", 0.0465, 0.0754, 0.2217], ["Be", 0.9689, 0.637, 0.566], ["Be", 0.97, 0.182, 0.826], ["Be", 0.1343, 0.2333, 0.2392], ["Be", 0.4792, 0.9257, 0.6646], ["O", 0.9006, 0.535, 0.3339], ["O", 0.7831, 0.0242, 0.45], ["O", 0.0613, 0.8908, 0.7574], ["O", 0.9366, 0.6737, 0.5174], ["O", 0.5386, 0.0745, 0.6859], ["Be", 0.5467, 0.1969, 0.66], ["Be", 0.9193, 0.67, 0.3589], ["Ba", 0.563, 0.5204, 0.2715], ["O", 0.7966, 0.5375, 0.2397], ["Be", 0.1275, 0.0085, 0.6052], ["Ba", 0.6082, 0.7344, 0.53], ["O", 0.5054, 0.5443, 0.3689], ["O", 0.2746, 0.1331, 0.8092], ["Be", 0.475, 0.4622, 0.8379], ["O", 0.3787, 0.2869, 0.3356], ["O", 0.1991, 0.791, 0.7878], ["O", 0.0334, 0.2514, 0.6881], ["N", 0.8172, 0.8705, 0.8477], ["Be", 0.0416, 0.0403, 0.2801], ["Be", 0.2846, 0.4392, 0.2304], ["Be", 0.736, 0.4096, 0.5966], ["O", 0.1071, 0.6939, 0.5945], ["O", 0.8739, 0.2285, 0.2469], ["Ba", 0.2505, 0.8753, 0.521], ["Be", 0.0109, 0.4937, 0.3207], ["Be", 0.6218, 0.1352, 0.3617], ["Be", 0.1266, 0.1126, 0.5191], ["Be", 0.0013, 0.3637, 0.2394], ["O", 0.4345, 0.6592, 0.6219], ["O", 0.6589, 0.8749, 0.7834], ["Be", 0.545, 0.433, 0.5576], ["O", 0.98, 0.9088, 0.3073], ["N", 0.3104, 0.3967, 0.8539], ["O", 0.7133, 0.7192, 0.6553], ["Be", 0.0572, 0.1166, 0.6826], ["Ba", 0.276, 0.6985, 0.2707], ["Be", 0.3774, 0.5891, 0.7396], ["Be", 0.7477, 0.8097, 0.7937], ["O", 0.9397, 0.2941, 0.4769], ["Be", 0.6769, 0.6991, 0.7126], ["N", 0.4998, 0.4644, 0.6127], ["O", 0.3656, 0.8474, 0.6265], ["Be", 0.9312, 0.8684, 0.729], ["O", 0.6505, 0.5597, 0.4469], ["Ba", 0.7489, 0.4688, 0.7827], ["Be", 0.5285, 0.8459, 0.7539], ["Be", 0.7625, 0.3964, 0.3421], ["Be", 0.9341, 0.5813, 0.2666], ["O", 0.0801, 0.8617, 0.4513], ["O", 0.8164, 0.1128, 0.8258], ["N", 0.7992, 0.6995, 0.3735], ["Be", 0.0863, 0.9681, 0.4136], ["Be", 0.4269, 0.2426, 0.7917], ["Ba", 0.7882, 0.1168, 0.7283], ["O", 0.2933, 0.0134, 0.7229], ["O", 0.2684, 0.1528, 0.8975], ["O", 0.8321, 0.8152, 0.4759], ["O", 0.4496, 0.9623, 0.2697], ["Be", 0.1919, 0.0632, 0.7581], ["Be", 0.2929, 0.0629, 0.6663], ["O", 0.9754, 0.0743, 0.4991], ["Be", 0.9305, 0.9662, 0.5462], ["O", 0.8347, 0.6798, 0.903], ["O", 0.5126, 0.1723, 0.7807], ["O", 0.1442, 0.7445, 0.6922], ["Be", 0.9673, 0.7416, 0.8744], ["Be", 0.8905, 0.147, 0.4821], ["O", 0.3687, 0.7252, 0.5363], ["Be", 0.1876, 0.2628, 0.6037], ["Be", 0.7432, 0.7262, 0.8753], ["Be", 0.4961, 0.6642, 0.393], ["Be", 0.2428, 0.4582, 0.8159], ["Be", 0.1263, 0.2782, 0.7407], ["O", 0.3157, 0.8727, 0.4139], ["Be", 0.5132, 0.3447, 0.6377], ["O", 0.3849, 0.7099, 0.7628], ["O", 0.2485, 0.9983, 0.3051], ["Be", 0.4427, 0.9863, 0.3916], ["Be", 0.2406, 0.5087, 0.3776], ["O", 0.3088, 0.3169, 0.2411], ["H", 0.7877, 0.4865, 0.2097], ["H", 0.9658, 0.0423, 0.2022], ["H", 0.5448, 0.9964, 0.2687], ["H", 0.0234, 0.7811, 0.236], ["H", 0.756, 0.379, 0.9008], ["H", 0.2196, 0.1348, 0.9285], ["H", 0.4155, 0.0362, 0.8955], ["H", 0.2981, 0.4203, 0.89]]}, "structure_after_r2scan": {"lattice_angstrom": [[11.46, 0.0, 0.0], [-5.73, 9.924, 0.0], [0.0, 0.0, 26.467]], "sites_fractional": [["Mo", 0.1517, 0.7022, 0.063], ["Se", 0.8177, 0.3683, 0.0002], ["Se", 0.8177, 0.3678, 0.1255], ["Mo", 0.3187, 0.0351, 0.0632], ["Se", 0.9858, 0.7021, 0.001], ["Se", 0.9843, 0.7003, 0.1264], ["Mo", 0.1499, 0.2016, 0.063], ["Se", 0.8182, 0.8684, 0.0], ["Se", 0.8151, 0.8677, 0.126], ["Mo", 0.3181, 0.5361, 0.062], ["Se", 0.9843, 0.2018, 0.9995], ["Se", 0.983, 0.202, 0.1245], ["Mo", 0.4846, 0.8683, 0.0622], ["Se", 0.151, 0.536, 0.9995], ["Se", 0.1522, 0.5361, 0.1254], ["Mo", 0.483, 0.3667, 0.0623], ["Se", 0.1475, 0.0311, 0.0026], ["Se", 0.1521, 0.0351, 0.1261], ["Mo", 0.6501, 0.7021, 0.0622], ["Se", 0.3165, 0.3676, 0.9996], ["Se", 0.3176, 0.3698, 0.1245], ["Mo", 0.8171, 0.0349, 0.0624], ["Se", 0.4845, 0.7021, 0.9989], ["Se", 0.4841, 0.7022, 0.1252], ["Mo", 0.6501, 0.2014, 0.0628], ["Se", 0.3175, 0.8687, 0.9998], ["Se", 0.3189, 0.8683, 0.1258], ["Mo", 0.818, 0.535, 0.0629], ["Se", 0.4837, 0.2005, 0.9996], ["Se", 0.4843, 0.202, 0.1261], ["Mo", 0.9822, 0.8662, 0.0641], ["Se", 0.6501, 0.5337, 0.0003], ["Se", 0.6492, 0.5346, 0.125], ["Mo", 0.9849, 0.369, 0.0625], ["Se", 0.651, 0.0356, 0.9995], ["Se", 0.6505, 0.0346, 0.1255], ["O", 0.4506, 0.4204, 0.5108], ["O", 0.3524, 0.6475, 0.3914], ["O", 0.0503, 0.7389, 0.2632], ["Be", 0.8963, 0.8505, 0.3566], ["O", 0.7968, 0.7402, 0.7503], ["Be", 0.3817, 0.4971, 0.6184], ["O", 0.0688, 0.3063, 0.7891], ["Be", 0.4729, 0.0415, 0.8144], ["O", 0.1296, 0.3606, 0.2228], ["O", 0.0103, 0.4909, 0.261], ["N", 0.4672, 0.114, 0.3553], ["O", 0.1193, 0.4767, 0.346], ["Be", 0.1149, 0.3832, 0.6605], ["Be", 0.8821, 0.9553, 0.4527], ["Be", 0.2739, 0.247, 0.293], ["O", 0.0723, 0.972, 0.5523], ["Be", 0.2289, 0.2159, 0.8529], ["O", 0.0713, 0.7786, 0.3608], ["O", 0.9246, 0.9514, 0.6862], ["Be", 0.502, 0.2769, 0.3659], ["Be", 0.1774, 0.8489, 0.7327], ["O", 0.8945, 0.4823, 0.5888], ["O", 0.5862, 0.9944, 0.3892], ["O", 0.1657, 0.536, 0.8231], ["Be", 0.5875, 0.5783, 0.6492], ["Be", 0.4421, 0.4476, 0.7442], ["Be", 0.6557, 0.9273, 0.4182], ["Be", 0.3127, 0.1752, 0.437], ["Be", 0.2032, 0.8018, 0.6368], ["O", 0.1389, 0.1292, 0.6318], ["O", 0.0745, 0.4928, 0.6623], ["Be", 0.7986, 0.2307, 0.2845], ["Be", 0.4558, 0.0523, 0.7366], ["O", 0.8225, 0.9101, 0.5857], ["Be", 0.9509, 0.7809, 0.4833], ["O", 0.0864, 0.8995, 0.8609], ["O", 0.645, 0.4079, 0.3587], ["Be", 0.3052, 0.0972, 0.3497], ["Be", 0.7085, 0.5396, 0.8949], ["Be", 0.0623, 0.4372, 0.7856], ["Ba", 0.8289, 0.4454, 0.4677], ["O", 0.7006, 0.4058, 0.8839], ["Be", 0.0812, 0.5883, 0.7055], ["N", 0.5036, 0.3967, 0.7845], ["O", 0.6567, 0.3341, 0.6423], ["Be", 0.3378, 0.794, 0.779], ["O", 0.0631, 0.1236, 0.8504], ["O", 0.2304, 0.4009, 0.625], ["Be", 0.394, 0.0246, 0.3022], ["O", 0.3794, 0.001, 0.8615], ["O", 0.2076, 0.9448, 0.6295], ["O", 0.1522, 0.1473, 0.7335], ["O", 0.0123, 0.5191, 0.7561], ["O", 0.6173, 0.5817, 0.864], ["O", 0.4174, 0.1949, 0.6528], ["Be", 0.2551, 0.036, 0.861], ["O", 0.1944, 0.2586, 0.5454], ["Be", 0.0964, 0.8621, 0.3091], ["Be", 0.1393, 0.7827, 0.4144], ["Be", 0.3793, 0.3851, 0.3802], ["Be", 0.2806, 0.7182, 0.4159], ["Be", 0.085, 0.8148, 0.8093], ["Ba", 0.1884, 0.4753, 0.4946], ["N", 0.5194, 0.5943, 0.7075], ["O", 0.9543, 0.9653, 0.3993], ["N", 0.7629, 0.2508, 0.3377], ["Be", 0.736, 0.715, 0.4281], ["O", 0.2734, 0.1477, 0.492], ["O", 0.5608, 0.8583, 0.6896], ["O", 0.29, 0.4331, 0.7494], ["O", 0.9925, 0.6633, 0.8325], ["Ba", 0.9917, 0.213, 0.3754], ["O", 0.4684, 0.9371, 0.7748], ["Be", 0.5208, 0.4298, 0.4593], ["Be", 0.7634, 0.9639, 0.8246], ["Be", 0.3777, 0.734, 0.5921], ["O", 0.1401, 0.6504, 0.4409], ["Be", 0.0982, 0.6263, 0.8061], ["O", 0.6558, 0.3936, 0.5459], ["Be", 0.9889, 0.9682, 0.8541], ["Be", 0.321, 0.2843, 0.5176], ["Be", 0.5103, 0.7137, 0.6713], ["Be", 0.6547, 0.5455, 0.3816], ["O", 0.2218, 0.0797, 0.3971], ["O", 0.1196, 0.1784, 0.2995], ["O", 0.3917, 0.5722, 0.2402], ["O", 0.4434, 0.3093, 0.4221], ["O", 0.2496, 0.3835, 0.4015], ["Be", 0.0293, 0.5437, 0.6181], ["Be", 0.8292, 0.8641, 0.639], ["O", 0.6174, 0.7731, 0.4194], ["O", 0.0215, 0.0733, 0.2209], ["Be", 0.9708, 0.6293, 0.5649], ["Be", 0.9836, 0.1803, 0.8236], ["Be", 0.1314, 0.2287, 0.239], ["Be", 0.4827, 0.9206, 0.6632], ["O", 0.9018, 0.5303, 0.3339], ["O", 0.7818, 0.0177, 0.4502], ["O", 0.0667, 0.8878, 0.7588], ["O", 0.9386, 0.6698, 0.5171], ["O", 0.5416, 0.0691, 0.6849], ["Be", 0.5499, 0.1918, 0.6591], ["Be", 0.919, 0.6653, 0.3579], ["Ba", 0.5647, 0.5111, 0.2711], ["O", 0.7963, 0.5276, 0.2395], ["Be", 0.1304, 0.0058, 0.6053], ["Ba", 0.609, 0.7311, 0.5287], ["O", 0.5036, 0.5372, 0.3675], ["O", 0.2829, 0.1294, 0.8102], ["Be", 0.479, 0.4604, 0.8365], ["O", 0.3771, 0.2797, 0.3341], ["O", 0.203, 0.7851, 0.7874], ["O", 0.0428, 0.2508, 0.6904], ["N", 0.8254, 0.8707, 0.845], ["Be", 0.0324, 0.0341, 0.2786], ["Be", 0.2858, 0.4309, 0.2291], ["Be", 0.7385, 0.4013, 0.5926], ["O", 0.1074, 0.6879, 0.5946], ["O", 0.8687, 0.2259, 0.2405], ["Ba", 0.2515, 0.872, 0.5203], ["Be", 0.0085, 0.4848, 0.3207], ["Be", 0.6223, 0.1296, 0.3588], ["Be", 0.1281, 0.1082, 0.5184], ["Be", 0.0006, 0.3609, 0.2372], ["O", 0.44, 0.6555, 0.6207], ["O", 0.6631, 0.8678, 0.781], ["Be", 0.5473, 0.4287, 0.5552], ["O", 0.9749, 0.9024, 0.3053], ["N", 0.3148, 0.3916, 0.8526], ["O", 0.7235, 0.7131, 0.6538], ["Be", 0.0651, 0.1144, 0.6832], ["Ba", 0.2766, 0.6871, 0.2722], ["Be", 0.383, 0.5824, 0.7372], ["Be", 0.7504, 0.8014, 0.7924], ["O", 0.9416, 0.2896, 0.4745], ["Be", 0.6847, 0.6922, 0.7111], ["N", 0.5037, 0.4593, 0.6107], ["O", 0.3661, 0.8404, 0.6264], ["Be", 0.9364, 0.8636, 0.7298], ["O", 0.6505, 0.5536, 0.4453], ["Ba", 0.7544, 0.4666, 0.7865], ["Be", 0.5332, 0.8401, 0.7516], ["Be", 0.7625, 0.3917, 0.34], ["Be", 0.9352, 0.5761, 0.266], ["O", 0.0807, 0.857, 0.4511], ["O", 0.8318, 0.113, 0.816], ["N", 0.798, 0.6933, 0.3722], ["Be", 0.0859, 0.9609, 0.4121], ["Be", 0.4343, 0.2385, 0.7919], ["Ba", 0.7921, 0.1044, 0.7196], ["O", 0.2983, 0.0068, 0.7233], ["O", 0.2741, 0.1504, 0.8994], ["O", 0.8313, 0.8088, 0.4752], ["O", 0.4439, 0.9526, 0.2672], ["Be", 0.1995, 0.0591, 0.7592], ["Be", 0.2976, 0.0573, 0.6671], ["O", 0.9763, 0.0697, 0.4986], ["Be", 0.9336, 0.9657, 0.547], ["O", 0.8375, 0.6815, 0.9037], ["O", 0.5184, 0.1662, 0.7808], ["O", 0.1425, 0.7385, 0.6922], ["Be", 0.9718, 0.74, 0.8758], ["Be", 0.8915, 0.1423, 0.4811], ["O", 0.3685, 0.7192, 0.5355], ["Be", 0.1892, 0.2601, 0.6029], ["Be", 0.7493, 0.7281, 0.8737], ["Be", 0.4948, 0.6575, 0.3917], ["Be", 0.2297, 0.4365, 0.8148], ["Be", 0.1452, 0.2804, 0.7404], ["O", 0.3157, 0.8667, 0.4119], ["Be", 0.5162, 0.3381, 0.6353], ["O", 0.3875, 0.7044, 0.7579], ["O", 0.2467, 0.9956, 0.303], ["Be", 0.4432, 0.9807, 0.3897], ["Be", 0.2391, 0.4995, 0.3771], ["O", 0.303, 0.3038, 0.2394], ["H", 0.7869, 0.4707, 0.2112], ["H", 0.9376, 0.0709, 0.2138], ["H", 0.5391, 0.9904, 0.2625], ["H", 0.0294, 0.774, 0.2336], ["H", 0.7519, 0.3792, 0.9048], ["H", 0.2138, 0.1239, 0.9277], ["H", 0.3872, 0.9545, 0.8904], ["H", 0.3049, 0.4178, 0.8886]]}, "definitions": "The barrier for holes is the channel's valence edge less the insulator's, and that for electrons is the insulator's conduction edge less the channel's. By our own rule, the glass's valence edge passes over one filled level for every 20 anions, which in oxides usually puts it 0.2 to 0.7 eV under the highest, and with nitrogen can put it further. Its conduction edge passes over up to as many empty levels that are spread over fewer than ten atoms.", "run_times": ["r²SCAN and HSE06 on the channel in our DFT code, 2 runs (3 to 12 atoms): 10 to 58 s each on 16 vCPUs (AMD EPYC).", "melt, quench and vibrations of the glass with PET-MAD, 6 runs (143 atoms): 3,518 to 4,256 s each on 4 vCPUs (AMD EPYC).", "r²SCAN relaxation of the glass in our DFT code, 6 runs (143 atoms): 93 to 557 s each on 16 vCPUs (AMD EPYC, Intel Xeon).", "levels of the glass in our DFT code, once with HSE06 and twice with dielectric-dependent PBE0, 6 runs (143 atoms): 152 to 284 s each on 16 vCPUs (AMD EPYC, Intel Xeon).", "melt and quench of the film with PET-MAD, 16 runs (184 atoms): 2,862 to 7,077 s each on 4 vCPUs (AMD EPYC).", "relaxation of the sheet on the film with PET-MAD and D3, 16 runs (220 atoms): 398 to 995 s each on 4 vCPUs (AMD EPYC, Intel Xeon).", "r²SCAN+rVV10 relaxation of the stack in our DFT code, 16 runs (220 atoms): 69 to 180 s each on 16 vCPUs (AMD EPYC, Intel Xeon)."]}